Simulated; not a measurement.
{"formula": "Fe2Al", "space_group": "Cmcm", "property": "magnetic moments under pressure", "method": {"name": "r²SCAN, from cells of slightly less and more volume with the shape and atoms relaxed, at 0 K", "program": "dft", "known_error": "In our tests of r²SCAN on three strongly magnetic metals, the net moment's fall with pressure was within 12% of the measured one in two of them, but three times too small in YFe₂, and in 29 crystals whose d ln m/d ln V was 1 or more, another meta-GGA found no magnetic order in half, and typically differed by a factor of two in the rest."}, "notes": ["The remaining notes are on the crystal's structure and ground state.", "r²SCAN puts the magnetic metals Cr, Fe and Co too low in energy beside many of their compounds, so one that has been made can seem unstable, most of all where that element is among its competing phases.", "r²SCAN can give a metal moments that are too large, or that the real one lacks, and can choose the wrong order."], "structure": {"cell": {"a": 3.169, "b": 11.733, "c": 4.011}, "sites": [["Fe", "4c", 0, 0.0779, 0.25], ["Fe", "4c", 0, 0.7402, 0.25], ["Al", "4c", 0, 0.4084, 0.25]], "relaxed_in": "r²SCAN", "starting_structure": "a calculated one from the Alexandria database"}, "values": {"log_moment_slope_with_log_volume": 0.69, "hydrostatic_bulk_modulus_GPa": 146}, "ground_state": {"method": "r²SCAN", "program": "dft", "energy_above_hull_meV_per_atom": 44, "magnetic_order": "ferromagnetic"}, "notes_on_the_results": {"notes": ["With 2% less and more volume (steps of 0.02 in ln V), and the shape and atoms relaxed, in the same magnetic order, the pressure changes by +3.04 and −2.81 GPa, which is a bulk modulus of 146 GPa. Each 1% of volume changes a by 0.14%, b by 0.42% and c by 0.44%.", "The integral of the spin density's size, which is 1.91 μB per atom, changes by −1.41% when squeezed and by +1.34% when stretched, so d ln m/d ln V is 0.69. The net moment changes by −0.063 and +0.059 μB per formula unit.", "The remaining notes are on the crystal's structure and ground state.", "The crystal lies 44 meV per atom above another structure of this formula, one from Alexandria in space group P-3m1."]}, "run_times": {"this_property": ["r²SCAN relaxation in a fixed cell, 6 runs (6 atoms, 1,296 k-points, spin-polarised): from 12 s (2 steps) to 24 s (4 steps) on 16 vCPUs (AMD EPYC), summing to 1.8 min."]}}